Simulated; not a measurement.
{"formula": "Hf(Se2O5)(SeO4)", "space_group": "Cc", "property": "spin–orbit splittings at the band edges", "method": {"name": "r²SCAN with spin–orbit coupling", "program": "dft", "known_error": "In our tests on 11 semiconductors with no atom heavier than tellurium, r²SCAN's split-off energies were typically 5% under the measured ones (in Carrier and Wei, arXiv:cond-mat/0403409), while its gaps are usually too narrow, and its spin splittings have had only one test against measurement (Sakano et al., arXiv:1205.3005)."}, "notes": ["The bands, and so the gap, were made self-consistent with spin–orbit coupling, with no atom moved.", "Coordinates of k are in the reciprocal axes of the conventional cell.", "The remaining notes are on the crystal's structure and ground state.", "The gap in r²SCAN is typically 20 to 30% too narrow, by our tests."], "structure": {"cell": {"a": 13.9, "b": 6.809, "c": 10.064, "beta": 119.7}, "sites": [["Hf", "4a", 0, 0.1999, 0], ["Se", "4a", 0.1212, 0.4857, 0.8126], ["Se", "4a", 0.2649, 0.0039, 0.2997], ["Se", "4a", 0.3475, 0.393, 0.7044], ["O", "4a", 0.0416, 0.4636, 0.1261], ["O", "4a", 0.049, 0.327, 0.8553], ["O", "4a", 0.1513, 0.0713, 0.1373], ["O", "4a", 0.1516, 0.3166, 0.4139], ["O", "4a", 0.2291, 0.3655, 0.8347], ["O", "4a", 0.3367, 0.1293, 0.718], ["O", "4a", 0.3434, 0.2042, 0.3321], ["O", "4a", 0.4278, 0.3781, 0.6239], ["O", "4a", 0.449, 0.4395, 0.8841]], "relaxed_in": "r²SCAN", "starting_structure": "a calculated one from the Alexandria database"}, "values": {"r²SCAN_gap_without_the_coupling_eV": 4.31, "r²SCAN_gap_with_the_coupling_eV": 4.29, "valence_top_at": "Γ", "conduction_bottom_at": "near k = (0.54, 0.5, −0.42)", "valence_spin_splitting_meV": 0, "valence_spin_splitting_coefficient_α_eV_Å": "under 0.05", "conduction_spin_splitting_meV": 21, "conduction_spin_splitting_coefficient_α_eV_Å": 0.2}, "ground_state": {"method": "r²SCAN", "program": "dft", "energy_above_hull_meV_per_atom": 28, "magnetic_order": "none"}, "notes_on_the_results": {"notes": ["Without the coupling, neither edge is a threefold level that lies clear of the other bands, so no split-off energy is given.", "Spins at the valence edge: the band's two branches lie within 1 meV of each other. Near Γ they have no splitting that is linear in k, or one with a coefficient under 0.05 eV Å. The fit gives about 0.006, which is too small to be resolved here.", "Spins at the conduction edge: the band's two branches lie 21 meV apart. The edge lies 0.073 Å⁻¹ from the zone-boundary point k = (0.5, 0.5, −0.5), where time reversal makes them meet, and 4.7 meV lower than the band there. Near that point they part by 2αk, with a linear coefficient α of 0.20 eV Å roughly along [1 −1 1], 0.09 roughly along [1 3 1], and next to nothing at right angles to both. The spins turn the opposite way to k as k goes round the point, in Dresselhaus's pattern. Their component along any one axis makes up at most 83% of their squared length, with each direction of k weighted by its splitting squared. Rashba's pattern makes up 12% of the spins' squared length, with the same weights."]}, "run_times": {"this_property": ["r²SCAN+SOC single point with band energies (26 atoms, 30 k-points, with a search for the band edges over many further k-points): 2.3 min on 16 vCPUs (AMD EPYC)."]}}